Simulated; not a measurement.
{"formula": "YTiAu4", "space_group": "P4/mmm", "property": "orbital make-up of the electronic states", "method": {"name": "r²SCAN, with Löwdin's projections of the states", "program": "our DFT code", "known_error": "In our tests on 61 crystals, our DFT code and VASP agreed within 0.05 eV on a centre and 1 point on a share nine times in ten, but another choice of orbitals often changes a share by 10 to 60% of itself, and typically moves a centre by 0.1 eV, or by 0.3 for an early metal's d and 0.7 for a metal's p."}, "notes": ["Our DFT code projects the states on free atoms' orbitals, made orthogonal by Löwdin's method, and our own script averages over energy, so counts and shares are approximate.", "A shell's centre is the mean energy of the middle 80% of its filled states, over all its element's atoms, and its marks are the means around their 10% and 90% points. Its count includes its share of the bonds, so a formally empty shell has one too.", "Energies are from the Fermi level, and states are counted down to −12 eV, or −17 for Y 4d and Ti 3d. A shell may have gaps between its marks, so its centre is a mean and needn't be a level. Weight in a distant band can pull a mark far out, and the centre too.", "Densities of states are of both spins, and are converged to about 5%, except beside narrow peaks and in dips. Those at the Fermi level are averaged over about 0.1 eV, so beside a steep edge they take in its tail.", "The rest of the states lies in shells that aren't named, such as most elements' outer s, or in no orbital, as between the atoms. Most metals' empty p shells aren't projected on, so their neighbours' counts and shares take in part of that weight.", "The d shell of Y is wide enough to take in part of the neighbours' states, so its weight in the filled states and at the Fermi level can be too high.", "These states are calculated without spin–orbit coupling, which would split Au 5d.", "The remaining notes are on the crystal's structure and ground state.", "r²SCAN can give a metal moments that are too large, or that the real one lacks, and can choose the wrong order."], "values": {"filled_shells": {"Y 4d": {"electrons_per_atom": 2.3, "centre_eV": -3.03, "lower_mark_eV": -6.4, "upper_mark_eV": -0.5}, "Ti 3d": {"electrons_per_atom": 2.9, "centre_eV": -1.86, "lower_mark_eV": -5.8, "upper_mark_eV": -0.2}, "Au 5d": {"electrons_per_atom": 9.6, "centre_eV": -4.95, "lower_mark_eV": -6.3, "upper_mark_eV": -3.4}}, "states_at_the_fermi_level_per_eV_per_atom": 0.38, "mean_states_per_eV_per_atom_in_ranges_from_the_fermi_level": {"−1.5 to 0 eV": 0.44, "−0.3 to 0 eV": 0.53, "0 to 0.3 eV": 0.4, "0 to 1.5 eV": 0.75}, "shares_at_the_fermi_level_percent": {"Ti 3d": 51, "Y 4d": 14, "Au 5d": 6, "the rest": 29}, "states_at_the_fermi_level_per_eV_per_atom_of_its_element": {"Y 4d": 0.33, "Ti 3d": 1.16, "Au 5d": 0.036}}, "structure": {"cell": {"a": 3.569, "c": 8.866}, "sites": [["Y", "1a", 0, 0, 0], ["Ti", "1d", 0.5, 0.5, 0.5], ["Au", "2g", 0, 0, 0.3443], ["Au", "2h", 0.5, 0.5, 0.1803]], "relaxed_in": "r²SCAN", "starting_structure": "a calculated one from the Alexandria database"}, "ground_state": {"method": "r²SCAN", "program": "our DFT code", "energy_above_hull_meV_per_atom": 46, "magnetic_order": "antiferromagnetic"}, "notes_on_the_results": {"notes": ["Within 1.5 eV of the Fermi level the density of states, per eV and atom and averaged over about 0.1 eV, is highest (1.35) at +1.20 eV. Within 1.5 eV of the Fermi level it is lowest (0.30) at +0.55 eV."]}, "run_times": {"this_property": ["Our DFT code, r²SCAN single point with density of states (12 atoms, 300 k-points, 1,296-point k-mesh for the density of states, spin-polarised): 78 s on 16 vCPUs (AMD EPYC)."]}}